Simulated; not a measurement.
{"formula": "Ca5CuZn4", "space_group": "P4/mmm", "property": "relaxed structure and formation energy", "method": {"name": "r²SCAN", "program": "dft", "known_error": "On alloys and other crystals with few anions or none in our tests, it missed measured formation enthalpies by 0.05 eV per atom and volumes by 1.5% on average. Its competing phases and elements may have used any of our builds. Put on one zero, their energies agreed within 0.13 meV per atom in nine of ten, but about one magnetic run in fifty ended in another state."}, "notes": ["A learned potential took the relaxation's first steps, and DFT finished it. No distortion of lower symmetry was looked for, except any that an order of spins or orbitals brings, so the crystal may be unstable against one.", "The hull is built from a list of measured and predicted phases of these elements, in the same method. Most of those were relaxed by a learned potential and then loosely by DFT, which in a few left the potential's cell as it was.", "In our tests the cohesive energies of 22 transition metals missed by 0.4 eV per atom on average, and a compound carries its elements' errors in proportion.", "The states at the Fermi level are averaged over about 0.1 eV.", "A label such as Ca1 counts that element's sites, in the structure's order.", "The formation energy is relative to fcc Ca, fcc Cu and hcp Zn.", "Our list of phases has no other structure of this formula, so none was compared."], "values": {"formation_energy_eV_per_atom": -0.175, "energy_above_hull_meV_per_atom": 48, "cohesive_energy_eV_per_atom": 2.2, "band_gap_eV": 0.0, "states_at_fermi_level_per_eV_per_atom": 0.66, "unenhanced_sommerfeld_coefficient_mJ_per_K2_per_mol_of_atoms": 1.55, "density_g_per_cm3": 3.65, "volume_Å3_per_atom": 23.92, "magnetic_order": "none", "dimensions_of_bonding": 3, "is_polar": false, "nearest_neighbours_Å": {"Ca–Cu": 3.1, "Ca–Zn": 3.15}, "neighbours": {"Ca1": "8 Zn at 3.15 Å and 6 Ca (4 at 3.63 and 2 at 3.67 Å)", "Ca2": "8 Zn at 3.15 Å and 6 Ca (4 at 3.63, 1 at 3.67 and 1 at 3.68 Å)", "Ca3": "4 Cu at 3.10 Å, 4 Zn at 3.16 Å and 6 Ca (1 at 3.48, 4 at 3.63 and 1 at 3.68 Å)", "Cu": "8 Ca at 3.10 Å [cube]", "Zn1": "8 Ca at 3.15 Å [cube]", "Zn2": "8 Ca (4 at 3.15 and 4 at 3.16 Å)"}, "shortest_distances_of_other_pairs_Å": {"Cu–Zn": 3.59, "Cu–Cu": 3.63, "Zn–Zn": 3.63}, "lowest_mixture_of_other_formulas": [{"formula": "CaZn", "space_group": "Pnma", "share_of_atoms": 0.667, "formation_energy_eV_per_atom": -0.252, "structure_is_by_analogy": true}, {"formula": "Ca3Cu2Zn2", "space_group": "Pbcm", "share_of_atoms": 0.233, "formation_energy_eV_per_atom": -0.201, "structure_is_by_analogy": true}, {"formula": "Ca2Cu", "space_group": "Pnma", "share_of_atoms": 0.1, "formation_energy_eV_per_atom": -0.084, "structure_is_from": "the Materials Project"}], "energy_above_that_mixture_meV_per_atom": 48}, "structure": {"cell": {"a": 3.628, "c": 18.171}, "sites": [["Ca", "1a", 0, 0, 0], ["Ca", "2g", 0, 0, 0.202], ["Ca", "2g", 0, 0, 0.4043], ["Cu", "1d", 0.5, 0.5, 0.5], ["Zn", "2h", 0.5, 0.5, 0.101], ["Zn", "2h", 0.5, 0.5, 0.3025]], "relaxed_in": "r²SCAN", "before_relaxation": {"source": "a calculated one from the Alexandria database", "space_group": "P4/mmm", "cell": {"a": 3.615, "c": 18.709}, "sites": [["Ca", "1a", 0, 0, 0], ["Ca", "2g", 0, 0, 0.2022], ["Ca", "2g", 0, 0, 0.4045], ["Cu", "1d", 0.5, 0.5, 0.5], ["Zn", "2h", 0.5, 0.5, 0.1013], ["Zn", "2h", 0.5, 0.5, 0.3037]]}}, "notes_on_the_results": {"notes": ["The relaxed crystal is itself among the listed phases, one from Alexandria.", "No lower state came from starting with parallel spins."]}, "run_times": {"relaxation_and_ground_state": ["The learned potential PET-MAD, first guess at the structure, which DFT may not use (10 atoms): 12 s on 4 vCPUs (AMD EPYC).", "r²SCAN single point, 5 runs (10 atoms): from 9 s (128 k-points, light settings) to 24 s (392 k-points) on 4 vCPUs (AMD EPYC), summing to 84 s.", "r²SCAN relaxation, 2 runs (10 atoms, 4 steps): 9 s (162 k-points) and 16 s (392 k-points) on 16 vCPUs (AMD EPYC).", "r²SCAN single point with band energies (10 atoms, 256 k-points, bands at 124 k-points): 12 s on 16 vCPUs (AMD EPYC).", "Together these used 16 vCPU-minutes."]}}